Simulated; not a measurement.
{"formula": "Ba2YTaO6", "space_group": "Fm-3m", "property": "the electronic and static permittivities, Born charges and optical vibrations at Γ", "method": {"name": "the dielectric response, starting from the crystal as relaxed in HSE06", "program": "our DFT code", "run_in": "HSE06", "as_run": ["Our DFT code calculated the response to a field and the vibrations at Γ by perturbation theory in HSE06, for the relaxed crystal."], "by_quantity": ["birefringence: HSE06, of the electrons alone, at long wavelengths; in size", "refractive index: HSE06, of the electrons alone, at long wavelengths"], "in_general": "Perturbation theory gives the electronic permittivity and, except in most magnets, the Born charges. Where it can't take the ground state's functional, another stands in. Harmonic vibrations give the ions' part. Against measurements, r²SCAN's electronic permittivity was typically 5% off (HSE06's 2%), at worst 31% high or 66% low, and the top frequency 3%. Across 120 crystals, r²SCAN's static permittivity was typically 4% off below 20, and 21% above. Our DFT code gives the electrons' response and force constants. A repeat uses VASP. Our own scripts take slopes where runs give only forces or Berry phases, impose symmetry and sum rules, find the modes, and apply Gonze and Lee's formulas."}, "notes": ["Our DFT code calculated the response to a field and the vibrations at Γ by perturbation theory in HSE06, for the relaxed crystal."], "caution": "Some of these results are doubtful; see the notes after them.", "structure": {"cell": {"a": 8.443}, "sites": [["Ba", "8c", 0.25, 0.25, 0.25], ["Y", "4a", 0, 0, 0], ["Ta", "4b", 0.5, 0.5, 0.5], ["O", "24e", 0.2643, 0, 0]], "relaxed_in": "HSE06", "starting_structure": "a calculated one from the Materials Project"}, "values": {"electronic_permittivity": 4.05, "static_permittivity": null, "refractive_index": 2.013, "birefringence": 0, "lowest_optical_vibration_at_Γ_in_cm⁻¹": -79, "highest_vibration_at_Γ_without_the_longitudinal_shift_in_cm⁻¹": 836, "highest_vibration_at_Γ_with_the_longitudinal_shift_in_cm⁻¹": 836}, "notes_on_the_results": {"notes": ["Electronic permittivity ε∞, with the ions held: 4.05. Well below the gap and above the vibrations, the mean gives a refractive index of 2.013.", "Born charges in e, as means over directions: Ba +2.74, Y +4.54, Ta +6.56, O −2.76 (principal values −4.43, −1.93 and −1.93).", "The static permittivity is too unsure to count as a result. A vibration at Γ is imaginary, at 79i cm⁻¹, so in HSE06 the crystal would distort, unless zero-point motion or heat holds it. The ions' response holds only at a minimum. Moving the atoms along the vibration at 79i cm⁻¹ would lower the space group to I4/m, R-3 or C2/m, or further, depending on how its components are combined. As calculated, the static permittivity would be 49.0.", "Optical vibrations at Γ, without the longitudinal shift, in cm⁻¹: 79i (×3), 83* (×3), 90 (×3), 190 (×3), 208* (×3), 265* (×3), 383 (×3), 537* (×3), 577 (×2), 836. Those marked * are infrared-active. The lowest one's kinetic energy is 100% O, and the highest one's 100% O. With the field that a long polar wave brings, the polar vibrations reach 705 cm⁻¹ at most, so the highest frequency is still the 836 of one that isn't polar."], "on_the_method": {"caveats": ["The static permittivity is too unsure to count as a result. A vibration at Γ is imaginary, at 79i cm⁻¹, so in HSE06 the crystal would distort, unless zero-point motion or heat holds it."]}}, "run_times": {"this_calculation": ["Our DFT code, HSE06 DFPT Γ-point phonons with their ground state (10 atoms, 4×4×4 k-mesh): 1.9 min on 16 vCPUs (AMD EPYC).", "Our DFT code, HSE06 single point (10 atoms, 16 k-points): 4 s on 16 vCPUs (AMD EPYC).", "Our DFT code, HSE06 DFPT permittivity and Born charges with their ground state (10 atoms, 16 k-points, 32-point k-mesh for the field's response in a reduced basis, 2×2×2 k-mesh for the exact exchange in that response): 3.6 min on 16 vCPUs (AMD EPYC).", "Together these used 90 vCPU-minutes."]}}